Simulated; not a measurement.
{"formula": "Sn2AsSe4", "space_group": "Cc", "property": "Mössbauer parameters", "of": {"nucleus": "119Sn"}, "method": {"name": "r²SCAN+rVV10", "program": "dft", "known_error": "In our tests its isomer shifts missed 27 measured ones by 0.12 mm/s on average, and its splittings were typically a quarter off, and too large for tin(II)."}, "notes": ["The parameters are for atoms at rest. Velocities are for the γ ray of 23.87 keV. The splitting has the sign of eQVzz, for the excited level's tabulated quadrupole moment Q of −132 mb (Stone, IAEA, INDC(NDS)-0833, 2021). A site's number counts its element's sites in the structure's order.", "The isomer shift is against CaSnO₃ or SnO₂, from the density at the nucleus by a straight line that is fitted to the measured shifts of 27 sites. How well it ranks similar crystals hasn't been tested.", "Spin–orbit coupling is left out, which can move the gradients at and beside Sn. In our tests it moved some heavy elements' by next to nothing, and Bi's in Bi₂Se₃ by over half."], "structure": {"cell": {"a": 8.216, "b": 13.845, "c": 7.76, "beta": 120.36}, "sites": [["Sn", "4a", 0, 0.1104, 0], ["Sn", "4a", 0.0166, 0.3619, 0.485], ["As", "4a", 0.4732, 0.1184, 0.4592], ["Se", "4a", 0.1632, 0.4818, 0.8418], ["Se", "4a", 0.2114, 0.0047, 0.3455], ["Se", "4a", 0.3414, 0.2293, 0.1655], ["Se", "4a", 0.3384, 0.2532, 0.6487]], "relaxed_in": "r²SCAN+rVV10", "starting_structure": "a calculated one from the Alexandria database"}, "values": {"sites": {"Sn1": {"isomer_shift_mm_per_s": 3.49, "quadrupole_splitting_mm_per_s": 0.4, "Vzz_1e21_V_per_m2": -4.36, "asymmetry": 0.77, "Vzz_axis": "at 16° to its shortest bond (to Se)"}, "Sn2": {"isomer_shift_mm_per_s": 2.77, "quadrupole_splitting_mm_per_s": 0.15, "Vzz_1e21_V_per_m2": -1.62, "asymmetry": 0.74, "Vzz_axis": "along a"}}, "mean_isomer_shift_mm_per_s": 3.13}, "ground_state": {"method": "r²SCAN+rVV10", "program": "dft", "energy_above_hull_meV_per_atom": 129, "magnetic_order": "none"}, "notes_on_the_results": {"notes": ["By Löwdin's projections, Sn1's valence shell holds 1.82 s and 1.77 p electrons, of which the p orbital along the axis of Vzz holds 0.62 electrons, and the two across it 0.58 each on average; Sn2's valence shell holds 1.61 s and 1.90 p electrons, of which the p orbital along the axis of Vzz holds 0.64 electrons, and the two across it 0.63 each on average. These counts move charge from anions to cations, so they compare only between sites with like neighbours, and to about 0.03 electron. In our tests an imbalance of under 0.2 electron followed the gradient poorly. In a few test crystals an s electron was worth about +3.6 mm/s of shift, and a p electron −0.4."]}, "run_times": {"this_property": ["r²SCAN+rVV10 single point with electric field gradients, 2 runs (14 atoms): 44 s (252 k-points) and 74 s (8×8×8 k-mesh) on 16 vCPUs (AMD EPYC).", "r²SCAN+rVV10 single point (14 atoms, 252 k-points): 50 s on 16 vCPUs (AMD EPYC).", "Together these used 45 vCPU-minutes."]}}